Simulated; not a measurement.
{"formula": "GeV4Se4S4", "space_group": "F-43m", "property": "effective masses", "method": {"name": "r²SCAN without spin–orbit coupling or phonons, as the bare bands' conductivity masses, averaged over each edge's carriers at 300 K", "program": "The DFT code and BoltzTraP2 26.3.1", "known_error": "We have no test on magnets or on bands as narrow as its holes', whose masses depend strongly on the functional, and whose real carriers often hop as small polarons."}, "notes": ["The distance to the next band is the least at one k-point, among the states within 0.1 eV of the edge.", "The masses are averaged over magnetic domains.", "The moments are held in their order, which a real crystal may have lost at 300 K. Another order, even of nearly the same energy, can halve or double a heavy mass.", "The remaining notes are on the crystal's structure and ground state.", "r²SCAN can choose the wrong magnetic order, or give one to a crystal that really has none."], "caution": "Some of these results are doubtful; see the notes after them.", "structure": {"cell": {"a": 10.149}, "sites": [["Ge", "4a", 0, 0, 0], ["V", "16e", 0.3968, 0.3968, 0.3968], ["Se", "16e", 0.1358, 0.1358, 0.1358], ["S", "16e", 0.6225, 0.6225, 0.6225]], "relaxed_in": "r²SCAN", "starting_structure": "a calculated one from the Open Quantum Materials Database"}, "values": {"electron_mass_mₑ": 1.1, "electron_density_of_states_mass_mₑ": 1.2, "effective_density_of_conduction_states_at_300_K_per_cm3": 3.5e+19, "distance_to_the_next_conduction_band_of_its_spin_eV": 0.25, "hole_mass_mₑ": 5.6, "hole_density_of_states_mass_mₑ": 9.6, "effective_density_of_valence_states_at_300_K_per_cm3": 7.5e+20, "distance_to_the_next_valence_band_of_its_spin_eV": 0.0}, "ground_state": {"method": "r²SCAN", "program": "dft", "energy_above_hull_meV_per_atom": 9, "magnetic_order": "antiferromagnetic", "kind_of_order_is_decided_in_this_method": false}, "notes_on_the_results": {"notes": ["HSE06 puts a band edge in another valley, so the masses may differ from these.", "The gap of these bands, 0.29 eV, is well under HSE06's, 0.74, but HSE06 can overstate the gaps of such compounds, so either may be the nearer.", "The real crystal may be a metal, without these band edges.", "The magnetic cell is twice as large as the crystal's primitive cell. That folds the bands, so the next band can be the same one, brought from another wavevector.", "The remaining notes are on the crystal's structure and ground state.", "The magnetic order is undecided, since the states that were compared may fill their orbitals differently.", "In its magnetic order, a distortion strains the crystal by up to 1.0% and shifts atoms by up to 0.02 Å, which is averaged out in the structure that is given.", "Calculated moments can open a gap as narrow as this crystal's in one that is really a metal, as r²SCAN's do in TaSe₂, though a real gap may also be wider."]}, "run_times": {"this_property": ["r²SCAN single point with band energies, 7 runs (26 atoms, 216 k-points, spin-polarised): from 35 s (bands at 7 k-points) to 5.4 min (bands at 320 k-points) on 16 vCPUs (AMD EPYC), summing to 17 min.", "BoltzTraP2, band interpolation and Boltzmann transport (26 atoms, 18 bands, 278 irreducible k-points): 9 s on 4 vCPUs (AMD EPYC).", "Together these used 4.5 vCPU-hours."]}}